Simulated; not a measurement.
{"formula": "Y2SnS4", "space_group": "C2/m", "property": "large polarons", "method": {"name": "r²SCAN+rVV10, by Fröhlich's model and Feynman's solution of it, from the band masses, the Born charges and the vibrations at Γ, with the response to a field in r²SCAN", "program": "dft", "known_error": "In our tests on six simple semiconductors and halides, the electrons' coupling lay within 20% of the value that follows from measurements in five (listed by Devreese, arXiv:cond-mat/0004497) and was half of it in CuCl (whose measured phonon we took from memory), and holes, edges of d or f bands and compounds of Pb, Bi or Po weren't tested."}, "notes": ["Spin–orbit coupling is left out. Where an edge is made of the levels of Sn, other than s levels, it can change that carrier's mass severalfold, and the other values change with the mass.", "Masses are in electron masses, at the polar phonons' energy from each band edge, and α is the Fröhlich coupling. The model leaves out short-range forces, which can trap a carrier whatever its α.", "Here k is in the reciprocal vectors of the cell that is given."], "caution": "Some of these results are doubtful; see the notes after them.", "values": {"electron_frohlich_coupling": null, "electron_polaron_binding_meV": null, "electron_polaron_mass_m_e": null, "hole_frohlich_coupling": 2.1, "hole_polaron_binding_meV": 61, "hole_polaron_mass_m_e": 0.96, "mean_longitudinal_polar_phonon_meV": 29}, "structure": {"cell": {"a": 14.797, "b": 3.983, "c": 6.877, "beta": 115.49}, "sites": [["Y", "4i", 0.2731, 0, 0.2809], ["Sn", "2a", 0, 0, 0], ["S", "4i", 0.1323, 0, 0.4502], ["S", "4i", 0.3547, 0, 0.9963]], "relaxed_in": "r²SCAN+rVV10", "starting_structure": "a calculated one from the Alexandria database"}, "ground_state": {"method": "r²SCAN+rVV10", "program": "dft", "energy_above_hull_meV_per_atom": 97, "magnetic_order": "none"}, "notes_on_the_results": {"notes": ["ε∞ is 7.20 and ε₀ is 42.6, and 1/ε∞ − 1/ε₀, as a mean over directions, is 0.113. The longitudinal polar modes that screen most lie between 13 and 41 meV. One mean stands for them only roughly.", "Electrons, at Γ: the conductivity mass is 0.64, and α uses ⟨√m⟩² = 0.80. Summed over the polar modes, α is 2.26, and with a mean phonon of 29 meV the length √(ħ/2mω) is 12.9 Å. The polaron is bound by 67.1 meV, and its mass is 1.2. With the band's anisotropy, the coupling is taken to add to the polaron's mass as α = 2.90 would in a round band. By direction and band, the masses run from about 0.41 to 5.1 or more, so one mass stands for them only roughly. None of these numbers for the electrons counts as a value, since in r²SCAN+rVV10 another valley at the zone-boundary point k = (0.5, 0.5, −0.5), or a flat stretch of the band, lies within 0.05 eV of their edge, and the model leaves that out.", "Holes, at the zone-boundary point k = (1, 0, 0): the conductivity mass is 0.61, and α uses ⟨√m⟩² = 0.66. Summed over the polar modes, α is 2.10, and with a mean phonon of 28 meV the length √(ħ/2mω) is 14.3 Å. The polaron is bound by 61.3 meV, and its mass is 0.96.", "With so narrow a calculated gap, ε∞ and a light band's mass can be far off, and the polarons' values with them.", "The remaining notes are on the crystal's structure and ground state.", "At its size, the gap in r²SCAN+rVV10 is typically 20 to 40% too narrow, by our tests, and can be under half the real one."]}, "run_times": {"this_property": ["r²SCAN+rVV10 finite-difference Γ-point phonons with their ground state (7 atoms, 80 k-points): 36 s on 16 vCPUs (Intel Xeon).", "r²SCAN DFPT permittivity and Born charges with their ground state (7 atoms, 80 k-points, further k-points of its own for the field's response): 26 s on 16 vCPUs (Intel Xeon).", "r²SCAN+rVV10 single point with band energies, 5 runs (7 atoms, 48 k-points): from 7 s (bands at 15 k-points) to 12 s (bands at 105 k-points) on 4 vCPUs (Intel Xeon), summing to 47 s.", "Together these used 20 vCPU-minutes."]}}